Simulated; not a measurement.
{"formula": "ScAg2", "space_group": "I4/mmm", "property": "relaxed structure and ground state", "method": {"name": "RPBE", "program": "dft", "in_general": "The crystal is relaxed with density functional theory in a plane-wave PAW code, using RPBE, a GGA functional, with spin. DFT starts from a learned potential's guess (PET-MAD or PET-OMat) where that lies near the starting structure, and from the starting structure too where the guess goes far. A few collinear magnetic orders are tried wherever a moment survives, and the relaxation keeps the starting symmetry unless such an order lowers it. All this is at 0 K, for perfectly ordered crystals, without zero-point energy, spin–orbit coupling, a Hubbard U or long-range dispersion forces."}, "values": {"volume_Å3_per_atom": 19.75, "density_g_per_cm3": 7.31, "formation_energy_eV_per_atom": -0.288, "band_gap_eV": 0.0, "magnetic_order": "none"}, "structure": {"cell": {"a": 3.611, "c": 9.09}, "sites": [["Sc", "2a", 0, 0, 0], ["Ag", "4e", 0, 0, 0.3341]], "relaxed_in": "RPBE", "starting_structure": "a calculated one from the Materials Project", "before_relaxation": {"space_group": "I4/mmm", "cell": {"a": 3.538, "c": 8.926}, "sites": [["Sc", "2a", 0, 0, 0], ["Ag", "4e", 0, 0, 0.3334]]}}, "notes_on_the_results": {"notes": ["Relaxed ScAg₂: space group I4/mmm, 3 atoms in the primitive cell, 19.75 Å³ per atom, 7.31 g/cm³", "Neighbours: Sc has 10 Ag (8 at 2.97 and 2 at 3.04 Å) and 4 Sc at 3.61 Å. Ag has 5 Sc (4 at 2.97 and 1 at 3.04 Å) and 5 Ag (4 at 2.98 and 1 at 3.02 Å).", "Formation energy: −0.288 eV per atom, from hcp Sc (space group P6_3/mmc, ferromagnetic in RPBE, unlike the real metal) and fcc Ag (space group Fm-3m).", "Magnetism: no moments. No lower state came from starting with parallel or opposed spins.", "Band gap (RPBE): none, so it is a metal. The density of states at the Fermi level, averaged over about 0.1 eV, is 0.42 per eV per atom."]}, "run_times": {"this_calculation": ["RPBE single point, 9 runs: from 4 s (3 atoms, 512 k-points, spin-polarised, light settings) to 27 s (6 atoms, 288 k-points, spin-polarised, light settings) on 4 vCPUs (Intel Xeon), summing to 1.9 min.", "RPBE relaxation, 2 runs (3 atoms): 12 s (864 k-points, 6 steps) and 13 s (3,888 k-points, 4 steps) on 4 vCPUs (Intel Xeon).", "RPBE single point with band energies (3 atoms, 864 k-points, bands at 336 k-points): 15 s on 4 vCPUs (Intel Xeon).", "Together these used 10 vCPU-minutes."]}}